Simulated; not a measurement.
{"title": "SiH₂(g) → SiH₂*, at the two atoms of the upper terrace's last dimer (bare Si and bare Si) on Si(001)-2×1 with rebonded SB steps", "sort": "addition to dangling bonds", "process": "epitaxy on Si from the vapour, or its doping, pretreatment or contamination", "equation": "SiH₂(g) → SiH₂*", "surface": "Si(001)-2×1 with rebonded SB steps: a strip of the top layer, three dimers long, that repeats every eight surface spacings. The steps cross its dimer rows, and the lower terrace's first atoms are bonded to their edges. It is clean. The site is the two atoms of the upper terrace's last dimer (Si and Si), which are bare. In the equation, * marks a group on the surface.", "molecules": ["silylene"], "series": [{"series": "addition to dangling bonds, as the site changes (reaction: SiH₂(g) → SiH₂*; crystal: Si; face: (001)-2×1 with rebonded SB steps; cover of the other sites: none)", "what_changes": "the site", "here": "at the two atoms of the upper terrace's last dimer (bare Si and bare Si)"}, {"series": "addition to dangling bonds, as the reaction changes (crystal: Si; face: (001)-2×1 with rebonded SB steps; cover of the other sites: none; at the two atoms of the upper terrace's last dimer (bare Si and bare Si))", "what_changes": "the reaction", "here": "SiH₂(g) → SiH₂*"}, {"series": "addition to dangling bonds, as the cover of the other sites changes (reaction: SiH₂(g) → SiH₂*; crystal: Si; face: (001)-2×1 with rebonded SB steps; at the two atoms of the upper terrace's last dimer (bare Si and bare Si))", "what_changes": "the cover of the other sites", "here": "none"}], "method": {"slab": "The slab has 7 atomic layers, and was built at the bulk's r²SCAN+rVV10 lattice constants. Its lowest two layers are held, as is the underside's ending of H. The top's reconstruction and cover were chosen, and weren't tested against others. For this record DFT relaxed all but the 128 held atoms of the slab's 268 (Si₂₀₄H₆₄), in a periodic cell of 15.37 by 30.75 Å at 90° (4.73 nm²) that is 25 Å high.", "dft": "Plane-wave PAW DFT in our DFT code, with a cutoff of 510 eV (around which the plane waves fade out), the single k-point (0.25, 0.25), Gaussian smearing of 0.02 eV and a dipole correction. Each gas is one molecule in a box, at the same cutoff. Structures were converged on r²SCAN+rVV10's own forces, to 0.03 eV/Å unless a doubt says otherwise, by our optimiser, in which a learned potential only chooses the next point. Each energy is then a single point with a search for lower electronic states, magnetic ones included. The values in HSE06-D3(BJ), rev-vdW-DF2 and RPBE are such single points on r²SCAN+rVV10's structures, and not those methods' own minima or saddles. RPBE has no dispersion term, so can put a state that dispersion binds, as it does a large adsorbed molecule, far too high.", "search": "Paths were searched with the potential PET-MAD (PET-MAD-S 1.6, learned from r²SCAN without spin), with D3(BJ) added. From 1 choice of reacting atoms it relaxed 80 poses with the bonds half made, tried to climb from 4 of them to saddles, and drove the bonds from 10 other starts, and found 10 paths, repeats included. One of the lowest paths was then tried in DFT. A lower path, or another reaction altogether, may exist. Any barrier between the gas and the path's start wasn't searched for in DFT.", "zero_point_terms": "They are harmonic, from the vibrations of 10 atoms at and around the reacting bonds, with all the others held. Each is for r²SCAN+rVV10's own states, and needn't suit a method whose value is between others."}, "known_errors": ["This sort of step missed our check against measurements. Against the measured activation energy of acetylene's sticking on Si(001), with zero-point terms added and the lowest of our mechanisms, r²SCAN+rVV10 was 0.50 eV too low (311% of its size). On the same structures the error was 0.48 eV (302%) in HSE06-D3(BJ), 0.41 eV (255%) in rev-vdW-DF2, 0.01 eV (6%) in RPBE. An apparent activation energy of sticking is only a rough measure of the saddle's energy from the gas.", "In 94 random steps of this kind, a second search with two to four times the tries found a path more than 0.1 eV lower, or one with no barrier, in 6, where barriers averaged 1.0 eV. Six slower ones hadn't ended, and neither search can find a mechanism that wasn't among its routes.", "On our structures, mostly of non-metals, VASP's single points repeated 133 of r²SCAN+rVV10's barriers to 0.008 eV on average (1% of their mean size), and 159 reaction energies to 0.012 eV (1%). A finer k-mesh moved such values by under 0.01 eV on average (under 1%), and by 0.17 eV at most.", "Energies are electronic ones, extrapolated to no smearing, with no zero-point, thermal or entropy terms and no spin–orbit coupling. They hold for this slab and coverage, and the slab's size wasn't varied for this case."], "doubts": ["Some of these results are doubtful; see the notes after them."], "reacting_bonds": {"site_and_mechanism": "the Si atom bridges the two sites", "bonds_to_form": ["Si269–Si3", "Si269–Si4"]}, "outcome": "No barrier was found along this path. DFT followed it downhill to the reacted state. It starts 0.24 eV below the reactants apart, with the gas's nearest atom 3.9 Å from one of the surface's.", "values": [{"quantity": "barrier from the path's start to its end", "definition": "No saddle was found, in r²SCAN+rVV10. The other methods didn't test that.", "eV": {"r²SCAN+rVV10": 0.0}}, {"quantity": "reaction energy", "definition": "The energy of the path's end less that of the reactants apart. It's negative where the step releases energy. The product is the minimum in which this path ends, and may not be the lowest.", "eV": {"r²SCAN+rVV10": -3.71, "HSE06-D3(BJ)": -3.69, "rev-vdW-DF2": -3.29, "RPBE": -3.05}, "agreement": "The slab's 3 methods with dispersion agree on the sign, and span 0.42 eV, or 11% of r²SCAN+rVV10's value. RPBE, without dispersion, has the same sign as r²SCAN+rVV10.", "zero_point_term_to_add_eV": {"r²SCAN+rVV10": 0.16}}], "notes": ["HSE06-D3(BJ)'s values are less sure, since the program warned of the surface before the step and the path's end (dispersion reference change)."], "states": {"about": "All of these are r²SCAN+rVV10's, unless a key names another method. An atom's number is its place in the cell, and a bonded neighbour is any atom within about 1.3 times the sum of the covalent radii, which at a saddle can be a mere contact. Energies count from the surface before the step, with any arriving gas far away. Stiff vibrations are the harmonic ones above 1300 cm⁻¹, of the atoms around the reacting bonds alone. Bader's charges are left out where their basins were doubtful, and on a slab with covalent bonds between like atoms, where their signs can mislead. Löwdin's are on another scale, and are too positive by the electrons that their orbitals miss, as their mean shows. A slab's gap and edges are those of the whole thin slab at its k-points, surface states and underside included, so they aren't the material's own. Those points omit Γ, so they can overstate even the slab's gap, and serve only to compare states. Where a molecule has no bound empty level, its LUMO is a state of its box. The dipole is the whole cell's, and is positive where its positive end is on top.", "in_order": [{"state": "the surface before the step", "is": "a minimum", "bonded_neighbours_Å": {"Si3": "Si4 2.31, Si27 2.44, Si31 2.46", "Si4": "Si3 2.31, Si28 2.35, Si32 2.43, Si59 2.86"}, "loewdin_charges_e": {"Si3": -0.09, "Si4": 0.18, "mean of all atoms": 0.04}, "gap_eV": {"r²SCAN+rVV10": 0.39, "HSE06-D3(BJ)": 0.65}, "band_edges_from_the_vacuum_eV": {"r²SCAN+rVV10": {"highest_filled": -5.05, "lowest_empty": -4.66}, "HSE06-D3(BJ)": {"highest_filled": -5.15, "lowest_empty": -4.49}}, "dipole_e_Å": -0.39}, {"state": "the arriving gas", "is": "a molecule of SiH₂", "stiff_vibrations_per_cm": [2040, 2044], "bonded_neighbours_Å": {"Si269": "H271 1.52, H270 1.52"}, "loewdin_charges_e": {"Si269": 0.29, "mean of all atoms": 0.05}, "homo_lumo_gap_eV": {"r²SCAN+rVV10": 2.58, "HSE06-D3(BJ)": 3.01}}, {"state": "the path's start", "is": "no minimum, but the point from which DFT's free relaxation began, as the potential's search placed it", "energy_eV": -0.24, "lengths_Å": {"Si269–Si3": 4.34, "Si269–Si4": 3.85}, "other_bonds_since_the_reactants": "Si4–Si59 parted"}, {"state": "the path's end", "is": "a minimum", "energy_eV": -3.71, "lengths_Å": {"Si269–Si3": 2.33, "Si269–Si4": 2.33}, "stiff_vibrations_per_cm": [2195, 2224], "bonded_neighbours_Å": {"Si3": "Si269 2.33, Si27 2.42, Si4 2.43, Si31 2.44", "Si4": "Si269 2.33, Si28 2.42, Si32 2.42, Si3 2.43", "Si269": "H270 1.48, H271 1.48, Si3 2.33, Si4 2.33"}, "loewdin_charges_e": {"Si3": -0.01, "Si4": 0.0, "Si269": 0.34, "mean of all atoms": 0.04}, "gap_eV": {"r²SCAN+rVV10": 0.4, "HSE06-D3(BJ)": 0.68}, "dipole_e_Å": -0.22}]}, "structures": {"about": "Positions in Å of the reacting groups and the atoms that hold them, with the vacuum along +z. The slab is periodic in its plane, so two bonded atoms may be printed a cell apart. The minima and saddles are r²SCAN+rVV10's.", "the path's start": "Si3 8.64 15.01 14.55; Si4 10.88 14.97 15.13; Si27 7.71 13.04 13.59; Si28 11.46 13.08 13.65; Si31 7.78 17.18 13.82; Si32 11.42 17.04 13.90; Si269 9.65 15.10 18.78; H270 10.59 13.93 19.07; H271 10.73 16.13 19.07", "the path's end": "Si3 8.40 15.04 14.83; Si4 10.83 14.99 14.80; Si27 7.74 13.10 13.53; Si28 11.45 13.00 13.58; Si31 7.79 17.17 13.82; Si32 11.43 17.13 13.83; Si269 9.64 15.01 16.80; H270 9.62 13.75 17.59; H271 9.65 16.21 17.66"}, "notes_on_the_results": {"doubts": ["Each slab's structure was made without spin, and wasn't made again where a single point found a lower state, to keep the steps buckled. ", "The single point of the arriving gas has a force of 0.24 eV/Å, where the run that made its structure had 0.01."]}, "run_times": ["relaxations with the learned potential PET-MAD and D3(BJ) (268 atoms): 100 s on 8 vCPUs (AMD EPYC).", "r²SCAN+rVV10 relaxation in our DFT code, with the learned potential PET-MAD choosing the steps, 3 runs (268 atoms): 208 to 571 s each on 16 vCPUs (AMD EPYC).", "a run of our DFT code that needed more memory, 8 runs (268 to 271 atoms): 148 to 1,761 s each on 16 vCPUs (AMD EPYC, Intel Xeon).", "r²SCAN+rVV10 single point in our DFT code, with a search for lower electronic states, 5 runs (268 to 271 atoms): 359 to 3,522 s each on 32 vCPUs (AMD EPYC).", "search for the step's paths with the learned potential PET-MAD and D3(BJ) (271 atoms): 2,892 s on 16 vCPUs (AMD EPYC).", "r²SCAN+rVV10 relaxation of a molecule in our DFT code, with the learned potential PET-MAD choosing the steps (3 atoms): 16 s on 8 vCPUs (AMD EPYC).", "r²SCAN+rVV10 single point of a molecule in our DFT code, with a search for lower electronic states (3 atoms): 55 s on 8 vCPUs (AMD EPYC).", "r²SCAN+rVV10 search for saddles and their ends in our DFT code, with the learned potential PET-MAD choosing the steps (271 atoms): 630 s on 16 vCPUs (AMD EPYC).", "rev-vdW-DF2 single point of a molecule in our DFT code, with a search for lower electronic states (3 atoms): 14 s on 8 vCPUs (AMD EPYC).", "RPBE single point of a molecule in our DFT code, with a search for lower electronic states (3 atoms): 8 s on 8 vCPUs (AMD EPYC).", "HSE06-D3(BJ) single point of a molecule in our DFT code, with a search for lower electronic states (3 atoms): 20 s on 8 vCPUs (AMD EPYC).", "rev-vdW-DF2 single point in our DFT code, with a search for lower electronic states, 2 runs (268 to 271 atoms): 178 to 319 s each on 32 vCPUs (AMD EPYC, Intel Xeon).", "RPBE single point in our DFT code, with a search for lower electronic states, 2 runs (268 to 271 atoms): 358 to 905 s each on 16 vCPUs (AMD EPYC, Intel Xeon).", "HSE06-D3(BJ) single point in our DFT code, with a search for lower electronic states (268 atoms): 55 s on one H200.", "HSE06-D3(BJ) single point in our DFT code, with a search for lower electronic states (271 atoms): 1,395 s on 32 vCPUs (AMD EPYC).", "r²SCAN+rVV10 force constants by finite differences in our DFT code, 2 runs (268 to 271 atoms): 1,745 to 2,827 s each on 16 vCPUs (AMD EPYC, Intel Xeon).", "r²SCAN+rVV10 force constants by finite differences in our DFT code (3 atoms): 43 s on 8 vCPUs (AMD EPYC)."]}